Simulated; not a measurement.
{"material": "amorphous SiO₂/largely crystalline HfO₂ with an oxide layer of 75% Sn and 25% W", "family": "dipole layers between amorphous silica and largely crystalline hafnia", "design": {"dopant": "Sn", "codopant": "W", "share": 25}, "added_cations_1e14_per_cm2": {"Sn": 5.44, "W": 1.81}, "method": "Learned potentials made this structure. NEP89 quenched the two films, and PET-MAD relaxed them, and then, with every mass set to 25 u, melted the middle of the stack at 5000 K, held it at 3200 K for 4.5 ps, cooled it to 1400 K in 9 ps and then to 100 K, and relaxed it. r²SCAN at 500 eV (PAW, Γ point, dipole correction) then relaxed it for up to 12 steps, towards 0.12 eV/Å. Atoms tagged 0 stayed where the potentials put them, and those tagged 2 moved as one body. The undoped stacks' and crystalline oxides' values were calculated beforehand in the DFT code, with the same PAW files. A threshold shift is the vacuum step of a blank, which is the same stack with a layer of HfO₂, less this stack's.", "check_against_measurements": "This method missed its check: for six elements, differences between mean shifts were 0.32 V off, where 0.25 was allowed and predicting no change gives 0.44. That supports a large change's direction, and not its size. The other quantities are unchecked. No measured shift was compared for Sn. No measured shift was compared for W.", "limits": "There is no silicon channel, gate metal or fixed charge, and the layer was put at the interface by hand. The potentials have no explicit long-range electrostatics. PET-MAD's energies favour large dipoles more than r²SCAN's do, so it probably exaggerates differences between layers. The slab's free faces can set its gap. The melt's height is fixed by an assumed volume for each oxide, which the added thickness mostly repeats.", "note": "This is one small glass. Its step scatters from glass to glass by 0.6 to 1.2 V, depending on the layer, so only the mean of many is a prediction. A state's shares are as the DFT code divides it among the atoms, and another division would give other shares.", "zero_of_the_shifts": "The blank only adds HfO₂ to HfO₂, which should shift nothing, yet its vacuum step lies 0.26 ± 0.05 V from that of the stack with no layer, for an unknown cause. So the zero of these shifts is unsure by about that much, and those from the blank were mostly more negative than the measured ones. This layer's mean shift is negative from the blank and positive from the stack with no layer, so the calculation doesn't show which way it moves a threshold.", "threshold_shift_of_all_cells_V": {"mean": -0.111, "standard_error": 0.076, "cells": 116, "mean_from_the_stack_with_no_layer": 0.153}, "r2SCAN": {"vacuum_step_hafnia_less_silica_eV": -0.68, "slab_gap_eV": 2.799, "highest_filled_state_shares": {"Si": 0.0, "O": 0.96, "Hf": 0.03, "W": 0.0, "Sn": 0.01}, "lowest_empty_state_shares": {"Si": 0.04, "O": 0.55, "Hf": 0.01, "W": 0.01, "Sn": 0.39}, "threshold_shift_V": -0.86, "largest_force_left_eV_per_angstrom": 0.105, "dopants": {"Sn": {"effective_coordination_number": 4.41, "oxygen_bond_angstrom": 1.977, "share_of_its_oxygens_on_Si": 0.39, "share_of_its_oxygens_on_Hf": 0.48}, "W": {"effective_coordination_number": 4.74, "oxygen_bond_angstrom": 1.854, "share_of_its_oxygens_on_Si": 0.09, "share_of_its_oxygens_on_Hf": 0.64}}, "Si_O_Si_bridges": 42, "oxygens_on_one_Si": 12, "O_O_bonds": 0}, "structure_from_the_learned_potentials": {"cell_angstrom": [10.5, 10.5, 30.0], "elements": "Si O Si O O O O Si Si Si O Si Si O O O O O Si O O O Si Si O O Si O O Si Si O Si O O O O O Si O O Si O O O O O Si Si O O O O Si Si O O O O O O Si Si O O O O Si O Si O O O Hf Hf O Hf Hf O Hf Hf O O O O O O O O O Hf Hf Hf O O O O O O O Hf Hf Hf Hf O O O O Hf O O O Hf O O Hf O O O O O Hf O O O O O Hf O O O O Hf O Hf Hf Hf Hf O O O O O Hf O W O O O O Sn Sn O Sn O O O O O Sn Sn O O O O Sn W O O O", "tags": "11111001000011011001110101010110000100111000010100101100000111001011101122211121121121111122211112121112121211111212221211212212111211111211122111111111111111111111111111", "positions_angstrom": [[6.165, 6.254, 9.544], [0.305, 0.298, 12.224], [0.998, 3.659, 10.552], [6.083, 7.808, 13.493], [7.198, 0.013, 9.728], [4.228, 0.771, 6.003], [3.615, 0.023, 8.358], [0.581, 6.596, 10.039], [8.544, 1.323, 6.119], [1.654, 8.799, 6.623], [7.317, 7.693, 6.1], [6.32, 3.353, 6.155], [9.587, 7.664, 12.463], [6.535, 2.322, 10.362], [10.498, 6.438, 8.544], [9.359, 6.288, 13.288], [10.222, 7.554, 10.978], [3.289, 8.769, 6.454], [4.272, 9.977, 6.973], [6.658, 6.788, 10.984], [0.052, 6.267, 16.686], [0.13, 8.483, 13.402], [1.027, 1.058, 5.834], [5.782, 3.12, 9.188], [3.034, 5.487, 8.02], [7.083, 10.287, 14.252], [7.544, 6.204, 6.743], [2.09, 7.188, 9.85], [8.376, 9.32, 7.983], [5.983, 9.081, 14.506], [5.121, 3.548, 13.806], [3.107, 3.1, 7.129], [0.102, 6.146, 6.965], [7.594, 2.522, 5.57], [7.888, 10.376, 5.703], [4.203, 2.938, 9.627], [9.104, 5.886, 6.436], [1.35, 9.315, 8.165], [3.8, 3.762, 10.978], [9.783, 0.101, 9.867], [0.538, 5.166, 10.85], [2.081, 4.222, 7.664], [1.308, 1.248, 7.44], [0.946, 4.78, 6.657], [2.177, 1.953, 5.056], [10.407, 2.511, 10.851], [8.712, 1.345, 7.764], [6.658, 8.067, 11.991], [7.343, 9.203, 6.703], [6.665, 4.953, 6.163], [4.286, 2.256, 14.321], [1.139, 9.95, 5.576], [5.688, 9.234, 11.471], [3.354, 6.298, 9.388], [8.544, 0.18, 8.887], [5.803, 9.532, 7.095], [6.145, 2.661, 7.634], [0.892, 7.412, 6.315], [7.179, 6.339, 8.322], [7.612, 5.211, 16.57], [1.383, 3.632, 8.993], [0.277, 0.934, 10.77], [2.012, 0.276, 8.551], [4.918, 3.121, 5.318], [3.527, 5.302, 10.646], [10.025, 1.533, 5.474], [1.728, 0.758, 10.053], [0.534, 10.017, 13.614], [5.997, 4.661, 9.57], [3.613, 2.255, 5.829], [4.772, 7.04, 9.188], [8.218, 8.478, 12.211], [2.067, 9.644, 23.095], [9.073, 7.972, 24.225], [0.334, 5.536, 22.617], [0.41, 1.716, 17.89], [9.079, 2.614, 21.987], [8.277, 10.286, 15.847], [9.082, 4.546, 23.122], [2.174, 2.638, 18.019], [5.324, 7.627, 20.49], [7.324, 6.727, 24.353], [6.433, 2.464, 16.837], [8.791, 1.727, 16.014], [5.571, 1.58, 23.799], [6.003, 4.594, 19.055], [5.526, 9.766, 19.573], [1.75, 5.444, 14.388], [9.601, 3.788, 14.957], [3.122, 6.412, 16.545], [3.814, 0.245, 23.632], [7.315, 0.244, 23.644], [5.57, 7.981, 24.218], [1.796, 4.309, 19.0], [3.836, 3.597, 21.584], [10.2, 0.164, 14.832], [9.102, 4.555, 18.942], [3.826, 9.167, 24.935], [7.366, 10.385, 17.741], [9.074, 1.576, 23.815], [0.364, 0.581, 19.71], [0.341, 2.104, 15.624], [3.724, 0.248, 19.894], [3.834, 5.539, 22.615], [1.423, 3.815, 16.341], [2.073, 1.58, 23.797], [5.772, 1.912, 19.97], [2.062, 7.073, 22.418], [7.515, 5.689, 18.498], [3.849, 1.053, 21.768], [9.031, 1.535, 20.025], [7.344, 6.421, 20.684], [2.06, 2.666, 21.999], [5.584, 4.553, 23.112], [7.357, 3.637, 21.603], [0.313, 0.242, 23.642], [5.564, 7.072, 22.413], [3.823, 6.725, 24.356], [2.321, 3.206, 11.454], [0.319, 9.162, 24.944], [6.601, 8.574, 15.932], [7.308, 0.525, 19.828], [7.313, 9.165, 24.944], [10.095, 9.694, 18.23], [2.083, 4.55, 23.114], [0.324, 6.721, 24.362], [7.269, 1.114, 21.849], [7.339, 5.537, 22.615], [0.308, 3.63, 21.579], [3.926, 9.406, 17.497], [9.228, 8.472, 16.034], [5.572, 9.645, 23.083], [5.296, 3.008, 18.237], [2.017, 9.862, 19.409], [0.3, 5.481, 18.768], [9.055, 7.845, 20.555], [5.608, 2.671, 22.012], [2.07, 7.976, 24.224], [3.842, 6.324, 20.661], [2.008, 1.835, 20.032], [0.34, 1.094, 21.806], [9.076, 7.069, 22.417], [9.067, 9.64, 23.098], [1.906, 7.991, 20.474], [4.042, 0.992, 11.696], [2.97, 4.929, 15.741], [1.243, 2.331, 13.839], [0.173, 9.026, 20.79], [6.05, 7.31, 18.571], [4.802, 3.714, 12.221], [10.335, 5.591, 14.836], [2.978, 9.974, 15.881], [4.507, 9.671, 14.665], [5.832, 9.04, 17.678], [3.791, 3.815, 17.065], [6.696, 3.49, 14.036], [2.151, 10.175, 13.881], [4.426, 4.83, 14.59], [3.714, 8.839, 20.882], [2.874, 1.506, 13.179], [5.786, 0.584, 10.924], [1.382, 8.803, 16.234], [2.208, 1.248, 16.152], [9.132, 7.233, 18.61], [1.277, 7.407, 18.586], [7.724, 3.448, 15.722], [0.029, 8.235, 17.287], [7.746, 9.245, 20.551], [0.328, 6.301, 20.672], [3.861, 1.534, 18.314]]}, "structure_after_r2SCAN": {"cell_angstrom": [10.5, 10.5, 30.0], "elements": "Si O Si O O O O Si Si Si O Si Si O O O O O Si O O O Si Si O O Si O O Si Si O Si O O O O O Si O O Si O O O O O Si Si O O O O Si Si O O O O O O Si Si O O O O Si O Si O O O Hf Hf O Hf Hf O Hf Hf O O O O O O O O O Hf Hf Hf O O O O O O O Hf Hf Hf Hf O O O O Hf O O O Hf O O Hf O O O O O Hf O O O O O Hf O O O O Hf O Hf Hf Hf Hf O O O O O Hf O W O O O O Sn Sn O Sn O O O O O Sn Sn O O O O Sn W O O O", "tags": "11111001000011011001110101010110000100111000010100101100000111001011101122211121121121111122211112121112121211111212221211212212111211111211122111111111111111111111111111", "positions_angstrom": [[6.195, 6.266, 9.566], [0.369, 0.27, 12.252], [1.054, 3.642, 10.567], [6.194, 7.733, 13.554], [7.14, -0.01, 9.649], [4.228, 0.771, 6.003], [3.615, 0.023, 8.358], [0.613, 6.581, 10.036], [8.544, 1.323, 6.119], [1.654, 8.799, 6.623], [7.317, 7.693, 6.1], [6.32, 3.353, 6.155], [9.709, 7.616, 12.514], [6.639, 2.328, 10.363], [10.498, 6.438, 8.544], [9.526, 6.238, 13.344], [10.274, 7.529, 10.998], [3.289, 8.769, 6.454], [4.272, 9.977, 6.973], [6.709, 6.842, 10.981], [0.2, 6.207, 16.769], [0.272, 8.448, 13.411], [1.027, 1.058, 5.834], [5.848, 3.126, 9.208], [3.034, 5.487, 8.02], [7.22, 10.194, 14.331], [7.544, 6.204, 6.743], [2.12, 7.174, 9.845], [8.376, 9.32, 7.983], [6.108, 9.0, 14.581], [5.233, 3.518, 13.82], [3.107, 3.1, 7.129], [0.102, 6.146, 6.965], [7.594, 2.522, 5.57], [7.888, 10.376, 5.703], [4.277, 2.926, 9.655], [9.104, 5.886, 6.436], [1.35, 9.315, 8.165], [3.864, 3.749, 11.006], [9.73, 0.14, 9.931], [0.593, 5.153, 10.841], [2.081, 4.222, 7.664], [1.308, 1.248, 7.44], [0.946, 4.78, 6.657], [2.177, 1.953, 5.056], [10.455, 2.511, 10.898], [8.712, 1.345, 7.764], [6.767, 8.057, 12.065], [7.343, 9.203, 6.703], [6.665, 4.953, 6.163], [4.406, 2.212, 14.311], [1.139, 9.95, 5.576], [5.838, 9.302, 11.65], [3.383, 6.28, 9.395], [8.544, 0.18, 8.887], [5.803, 9.532, 7.095], [6.145, 2.661, 7.634], [0.892, 7.412, 6.315], [7.179, 6.339, 8.322], [7.736, 5.152, 16.606], [1.415, 3.609, 8.998], [0.291, 0.927, 10.81], [2.012, 0.276, 8.551], [4.918, 3.121, 5.318], [3.579, 5.282, 10.642], [10.025, 1.533, 5.474], [1.718, 0.743, 10.051], [0.654, 9.985, 13.636], [6.055, 4.667, 9.608], [3.613, 2.255, 5.829], [4.795, 7.033, 9.198], [8.33, 8.421, 12.295], [2.205, 9.602, 23.171], [9.211, 7.93, 24.301], [0.472, 5.494, 22.693], [0.548, 1.671, 17.917], [9.218, 2.578, 22.076], [8.422, 10.211, 15.911], [9.22, 4.504, 23.198], [2.303, 2.604, 18.083], [5.451, 7.57, 20.566], [7.462, 6.685, 24.429], [6.551, 2.412, 16.896], [8.905, 1.673, 16.035], [5.709, 1.538, 23.875], [6.148, 4.558, 19.085], [5.657, 9.749, 19.628], [1.877, 5.415, 14.461], [9.719, 3.758, 15.047], [3.291, 6.357, 16.614], [3.952, 0.203, 23.708], [7.453, 0.202, 23.72], [5.708, 7.939, 24.294], [1.912, 4.276, 19.051], [3.971, 3.556, 21.672], [10.337, 0.103, 14.88], [9.225, 4.529, 19.003], [3.963, 9.125, 25.011], [7.518, 10.327, 17.794], [9.212, 1.534, 23.891], [0.492, 0.552, 19.782], [0.457, 2.057, 15.683], [3.856, 0.216, 19.975], [3.972, 5.497, 22.691], [1.562, 3.754, 16.376], [2.21, 1.538, 23.873], [5.91, 1.887, 20.04], [2.2, 7.031, 22.494], [7.646, 5.659, 18.532], [3.98, 1.012, 21.842], [9.165, 1.487, 20.091], [7.487, 6.377, 20.746], [2.194, 2.626, 22.083], [5.722, 4.511, 23.188], [7.495, 3.599, 21.686], [0.45, 0.2, 23.718], [5.702, 7.03, 22.489], [3.961, 6.683, 24.432], [2.381, 3.201, 11.465], [0.457, 9.12, 25.02], [6.709, 8.484, 16.01], [7.438, 0.494, 19.913], [7.451, 9.123, 25.02], [10.269, 9.678, 18.234], [2.221, 4.508, 23.19], [0.462, 6.679, 24.438], [7.403, 1.075, 21.923], [7.476, 5.495, 22.691], [0.442, 3.6, 21.656], [4.062, 9.377, 17.553], [9.372, 8.39, 16.08], [5.71, 9.603, 23.159], [5.426, 2.967, 18.302], [2.148, 9.834, 19.507], [0.422, 5.451, 18.852], [9.159, 7.795, 20.634], [5.744, 2.632, 22.098], [2.207, 7.934, 24.3], [4.008, 6.252, 20.736], [2.125, 1.811, 20.096], [0.474, 1.063, 21.883], [9.214, 7.027, 22.493], [9.205, 9.598, 23.174], [2.01, 7.981, 20.559], [4.086, 1.009, 11.68], [3.108, 4.882, 15.802], [1.331, 2.291, 13.873], [0.266, 9.012, 20.837], [6.194, 7.281, 18.64], [4.882, 3.729, 12.242], [10.469, 5.55, 14.916], [3.109, 9.925, 15.935], [4.634, 9.606, 14.727], [5.964, 9.009, 17.749], [3.916, 3.765, 17.128], [6.805, 3.427, 14.063], [2.272, 10.137, 13.887], [4.559, 4.781, 14.646], [3.848, 8.79, 20.936], [2.96, 1.47, 13.222], [5.852, 0.605, 10.962], [1.542, 8.716, 16.264], [2.352, 1.202, 16.17], [9.269, 7.212, 18.668], [1.406, 7.388, 18.656], [7.827, 3.388, 15.759], [0.181, 8.188, 17.342], [7.86, 9.205, 20.627], [0.461, 6.282, 20.746], [3.984, 1.493, 18.387]]}, "run_times": ["melt and quench of 2 cells with the learned potential PET-MAD, 64 runs (170 atoms): 2,104 to 5,144 s each on 4 vCPUs (AMD EPYC, Intel Xeon).", "r²SCAN relaxation, 128 runs (170 atoms): 124 to 938 s each on 16 vCPUs (AMD EPYC, Intel Xeon).", "HSE06 single point, 3 runs (170 atoms): 432 to 1,078 s each on 16 vCPUs (AMD EPYC, Intel Xeon)."]}